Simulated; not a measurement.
{"formula": "Pb4FeSb6S14", "space_group": "P2_1/c", "property": "Bader charges", "method": {"name": "r²SCAN, with Bader's analysis of the density", "program": "our DFT code", "known_error": "In our tests on over 100 crystals, our DFT code's and VASP's mean charges of an element differed by 0.01 e in the median, and by about 0.3 e at most, in perchlorates, where our DFT code's match a calculation with all the electrons."}, "notes": ["Sites are numbered by element in the order of the structure's list, and are given only where an element's atoms differ by 0.05 e or more.", "A Bader charge is not an oxidation state: in a salt it's usually smaller, and in an alloy it also counts how the atoms share the space.", "Our own script averages the atoms' charges, and gives any maximum of the density on a bond between two like atoms of a non-metal or metalloid to those atoms.", "The values leave out spin–orbit coupling.", "The remaining notes are on the crystal's structure and ground state.", "r²SCAN's large moments can open a gap in a chalcogenide or pnictide of Fe, Co or Ni that is really a metal, as FeSe is, though a real gap may also be over twice as wide.", "r²SCAN can choose the wrong magnetic order, or give one to a crystal that really has none."], "caution": "The crystal's structure or ground state is in some doubt; see the notes after the results.", "values": {"mean_charges_e": {"Pb": 1.13, "Fe": 1.13, "Sb": 1.23, "S": -0.93}, "charges_of_unlike_sites_e": {"S1": -0.93, "S2": -0.93, "S3": -0.93, "S4": -0.91, "S5": -0.92, "S6": -0.95, "S7": -0.96}, "mean_basin_volumes_Å3": {"Pb": 24.3, "Fe": 11.8, "Sb": 23.0, "S": 27.0}}, "structure": {"cell": {"a": 4.095, "b": 19.409, "c": 15.75, "beta": 92.14}, "sites": [["Pb", "4e", 0.0403, 0.1387, 0.1792], ["Pb", "4e", 0.0717, 0.2438, 0.4207], ["Fe", "2a", 0, 0, 0], ["Sb", "4e", 0.3544, 0.6611, 0.8751], ["Sb", "4e", 0.3591, 0.5548, 0.1052], ["Sb", "4e", 0.3918, 0.0579, 0.8172], ["S", "4e", 0.0133, 0.6017, 0.5831], ["S", "4e", 0.0303, 0.0083, 0.2844], ["S", "4e", 0.0572, 0.1062, 0.4985], ["S", "4e", 0.1039, 0.2027, 0.7172], ["S", "4e", 0.4107, 0.7304, 0.4538], ["S", "4e", 0.4382, 0.6617, 0.1869], ["S", "4e", 0.4726, 0.5449, 0.4064]], "relaxed_in": "r²SCAN", "starting_structure": "a measured one from the Crystallography Open Database"}, "ground_state": {"method": "r²SCAN", "program": "our DFT code", "energy_above_hull_meV_per_atom": 14, "magnetic_order": "antiferromagnetic", "kind_of_order_is_decided_in_this_method": false}, "notes_on_the_results": {"notes": ["The remaining notes are on the crystal's structure and ground state.", "The magnetic order is undecided, since the lowest states are too close to rank with confidence."]}, "run_times": {"this_property": ["Our DFT code, r²SCAN single point with Bader charges (50 atoms, 40 k-points, spin-polarised): 3.7 min on 16 vCPUs (Intel Xeon)."]}}